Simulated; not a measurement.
{"formula": "Ba2ScPaS6", "space_group": "P2_1/c", "property": "spin–orbit splittings at the band edges", "method": {"name": "r²SCAN with spin–orbit coupling", "program": "dft", "known_error": "In our tests on 11 semiconductors with no atom heavier than tellurium, r²SCAN's split-off energies were typically 5% under the measured ones (in Carrier and Wei, arXiv:cond-mat/0403409), while its gaps are usually too narrow, and its spin splittings have had only one test against measurement (Sakano et al., arXiv:1205.3005)."}, "notes": ["The bands, and so the gap, were made self-consistent with spin–orbit coupling, with no atom moved.", "The crystal has an inversion, which with time reversal keeps every level twofold, so no band's spins are split.", "Coordinates of k are in the reciprocal axes of the conventional cell.", "The remaining notes are on the crystal's structure and ground state.", "Few compounds of Pa have been made, so a missing competing phase is likelier than usual.", "The gap in r²SCAN+rVV10 is typically 20 to 30% too narrow, by our tests.", "With spin–orbit coupling a gap in r²SCAN+rVV10 is usually too narrow, so it needn't be nearer the real one than the gap without."], "structure": {"cell": {"a": 7.108, "b": 7.229, "c": 12.364, "beta": 124.91}, "sites": [["Ba", "4e", 0.2375, 0.0499, 0.7491], ["Sc", "2a", 0, 0, 0], ["Pa", "2d", 0.5, 0, 0.5], ["S", "4e", 0.1688, 0.2113, 0.4633], ["S", "4e", 0.2521, 0.7061, 0.4633], ["S", "4e", 0.3173, 0.0095, 0.2469]], "relaxed_in": "r²SCAN+rVV10", "starting_structure": "a calculated one from the Alexandria database"}, "values": {"r²SCAN_gap_without_the_coupling_eV": 2.09, "r²SCAN_gap_with_the_coupling_eV": 1.92, "valence_top_at": "zone-boundary point k = (0.5, 0.5, −0.5)", "conduction_bottom_at": "zone-boundary point k = (0.5, 0, 0)", "valence_spin_splitting_meV": 0, "valence_spin_splitting_coefficient_α_eV_Å": 0, "conduction_spin_splitting_meV": 0, "conduction_spin_splitting_coefficient_α_eV_Å": 0}, "ground_state": {"method": "r²SCAN+rVV10", "program": "dft", "energy_above_hull_meV_per_atom": 0, "magnetic_order": "none"}, "notes_on_the_results": {"notes": ["Without the coupling, the conduction edge at the zone-boundary point k = (0.5, 0, 0) has three levels within 27 meV. With it, the second pair of levels there lies 8.9 meV higher than the first, and the third 135 meV higher. The closest fit to one threefold level has a split-off energy of 129 meV, with the reverse of the coupling's sign in p orbitals. That doesn't count as a value, since they may be unrelated f levels of Pa.", "Without the coupling, the valence edge isn't a threefold level that lies clear of the other bands, so it gets no split-off energy."]}, "run_times": {"this_property": ["r²SCAN single point (20 atoms, 24 k-points): 22 s on 4 vCPUs (Intel Xeon).", "r²SCAN single point (20 atoms, 72 k-points): 7 s on 16 vCPUs (AMD EPYC).", "r²SCAN single point with band energies, 2 runs (20 atoms, 24 k-points): 6 s (bands at 20 k-points) and 9 s (bands at 54 k-points) on 16 vCPUs (AMD EPYC).", "r²SCAN+SOC single point with band energies (20 atoms, 24 k-points, with a search for the band edges over many further k-points): 40 s on 16 vCPUs (Intel Xeon).", "Together these used 18 vCPU-minutes."]}}